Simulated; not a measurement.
{"material": "amorphous In₀.₆Ti₀.₄O₁.₇ on GaN", "family": "amorphous insulators on GaN and silicon carbide", "design": {"channel": "GaN", "host": "In", "guest": "Ti", "share": 0.4, "nitrogen": 0}, "what": "one cell of amorphous In₀.₆Ti₀.₄O₁.₇", "formula": "In24Ti16O68", "method": "Quenched from the melt with the learned potential PET-MAD, which also gave the vibrations, and relaxed with its cell in r²SCAN (our DFT code). The gap with vibrations is from one snapshot, so its difference from the gap at rest is noisy. A gap is at Γ. It passes over one filled level for every 20 anions, and up to as many empty ones that are spread over fewer than ten atoms. The optical permittivity is from r²SCAN in VASP.", "check_against_measurements": {"summary": "Barriers for holes were compared with 18 photoemission values from three groups, mostly of simple oxides on GaN. A change of insulator within one group's values was 0.63 eV off, against 1.03 eV for predicting no change, but among the metal oxides alone it was hardly better than predicting no change. Barriers for electrons failed the same check (1.6 eV off, no better than no change), and oxynitrides, the interface's own dipole and the other properties are unchecked.", "properties": {"barrier for holes": {"bar": "missed, with an error in a change of 0.63 eV, where 0.5 was allowed and predicting no change gives 1.03", "least_change_taken_as_resolved": "0.65 eV"}}, "failed": {"barrier for electrons": "an error in a change of 1.63 eV, against a bar of 0.50 and 1.60 for predicting no change"}}, "known_limit": "Against 12 measured cases on GaN and SiC, ten of this method's conduction edges were within about 0.8 eV, as often high as low. MgO's was about 3 eV too low, and that of an oxide of Al and Ti 1.5 eV too high. So a change in the barrier for electrons between insulators was no better than predicting none.", "caveats": ["By our own rule, a cell is partly crystallised if its cations' strongest Bragg peak is over half a perfect crystal's. Glassy ones have 0.15 to 0.4 of it, and some lie between.", "The hybrid's gaps of these glasses can miss those of real films by about 2 eV either way. Silica's is 9.9 eV against a measured 8.9 (Afanas'ev and Stesmans, 2000), and MgO's barriers on GaN are 2.3 eV for holes and 0.1 for electrons, against a measured 1.2 and 2.8 (Supardan and colleagues, 2019)."], "quench_ps": 14.4, "partly_crystallised": false, "density_g_cm3": 5.375, "optical_permittivity_zz": 4.344, "gap_ev": {"r2scan": 2.671, "hse06": 3.665, "dielectric_dependent_pbe0": 4.221, "dielectric_dependent_pbe0_with_vibrations": 4.065}, "cations": {"In": {"anions_around": 5.375, "median_bond_angstrom": 2.167}, "Ti": {"anions_around": 5.25, "median_bond_angstrom": 1.9}}, "largest_force_left_ev_angstrom": 0.067, "structure_from_learned_potential": {"lattice_angstrom": [[11.251, 0.0, 0.0], [0.0, 11.251, 0.0], [0.0, 0.0, 11.251]], "sites_fractional": [["O", 0.1831, 0.0027, 0.1248], ["O", 0.0066, 0.2145, 0.4412], ["In", 0.9976, 0.2606, 0.8929], ["O", 0.7951, 0.8756, 0.6571], ["O", 0.6755, 0.5683, 0.2869], ["O", 0.9702, 0.5976, 0.0553], ["O", 0.8235, 0.2184, 0.8971], ["O", 0.1841, 0.2339, 0.2329], ["O", 0.6947, 0.1657, 0.1516], ["In", 0.4265, 0.9553, 0.6831], ["O", 0.1476, 0.2252, 0.9903], ["Ti", 0.4816, 0.8727, 0.423], ["O", 0.4993, 0.5012, 0.7216], ["Ti", 0.0187, 0.0354, 0.4123], ["O", 0.5927, 0.2875, 0.6026], ["Ti", 0.9408, 0.8317, 0.7217], ["O", 0.991, 0.0532, 0.25], ["Ti", 0.165, 0.3958, 0.7121], ["Ti", 0.9513, 0.8791, 0.2203], ["O", 0.5493, 0.535, 0.9745], ["O", 0.0334, 0.4328, 0.8138], ["O", 0.1576, 0.0329, 0.5067], ["Ti", 0.516, 0.5696, 0.3905], ["In", 0.3696, 0.4749, 0.9493], ["Ti", 0.7931, 0.2887, 0.1984], ["In", 0.6563, 0.8952, 0.8246], ["O", 0.2884, 0.8184, 0.6692], ["O", 0.0331, 0.9305, 0.8064], ["Ti", 0.221, 0.5053, 0.4978], ["O", 0.8049, 0.9401, 0.1688], ["In", 0.5616, 0.1945, 0.0098], ["In", 0.2908, 0.1561, 0.8887], ["Ti", 0.0965, 0.1398, 0.1349], ["In", 0.3867, 0.6547, 0.668], ["In", 0.6849, 0.7372, 0.5742], ["O", 0.6242, 0.5658, 0.5125], ["O", 0.4755, 0.8915, 0.845], ["O", 0.2873, 0.3298, 0.5856], ["O", 0.2436, 0.9745, 0.9011], ["In", 0.7781, 0.4789, 0.4467], ["O", 0.0743, 0.4135, 0.5658], ["O", 0.9948, 0.0631, 0.0028], ["Ti", 0.099, 0.9299, 0.954], ["In", 0.3393, 0.8019, 0.9194], ["O", 0.8298, 0.1552, 0.6362], ["O", 0.5041, 0.9693, 0.2758], ["O", 0.2148, 0.5154, 0.0336], ["In", 0.9806, 0.6933, 0.4333], ["In", 0.5725, 0.4863, 0.1501], ["O", 0.6753, 0.1063, 0.4336], ["In", 0.3643, 0.9878, 0.1608], ["O", 0.3768, 0.8071, 0.1072], ["O", 0.1553, 0.6485, 0.4669], ["In", 0.8134, 0.0466, 0.0026], ["O", 0.3793, 0.6396, 0.8544], ["O", 0.8819, 0.9942, 0.4708], ["O", 0.3985, 0.1173, 0.0368], ["O", 0.6436, 0.0371, 0.9498], ["Ti", 0.1281, 0.6407, 0.0645], ["In", 0.3452, 0.3426, 0.2524], ["O", 0.4057, 0.5645, 0.2196], ["O", 0.0659, 0.2291, 0.712], ["O", 0.6509, 0.7058, 0.7669], ["O", 0.3581, 0.1314, 0.7125], ["O", 0.85, 0.6269, 0.5546], ["O", 0.3161, 0.8363, 0.3612], ["In", 0.1974, 0.8433, 0.5101], ["In", 0.7177, 0.2782, 0.7474], ["O", 0.2116, 0.4335, 0.3508], ["O", 0.2963, 0.3451, 0.8301], ["O", 0.618, 0.0123, 0.6745], ["O", 0.1602, 0.7638, 0.9553], ["O", 0.847, 0.3813, 0.6032], ["In", 0.5719, 0.256, 0.4246], ["O", 0.1827, 0.6849, 0.21], ["In", 0.8327, 0.5845, 0.1857], ["In", 0.9006, 0.5264, 0.7168], ["O", 0.0546, 0.8705, 0.361], ["In", 0.0494, 0.3528, 0.3158], ["O", 0.9249, 0.6867, 0.8084], ["In", 0.6841, 0.996, 0.2874], ["O", 0.5585, 0.2821, 0.8496], ["O", 0.9348, 0.5039, 0.3358], ["O", 0.749, 0.4167, 0.1163], ["O", 0.753, 0.6761, 0.0337], ["Ti", 0.9623, 0.2611, 0.5909], ["O", 0.3979, 0.206, 0.3722], ["O", 0.7514, 0.3191, 0.3522], ["Ti", 0.7394, 0.0287, 0.5664], ["O", 0.9894, 0.8298, 0.0711], ["O", 0.4104, 0.9975, 0.5051], ["O", 0.7433, 0.4674, 0.7994], ["O", 0.0253, 0.8016, 0.5917], ["Ti", 0.6096, 0.5585, 0.8241], ["O", 0.5002, 0.783, 0.5758], ["O", 0.5132, 0.4077, 0.3334], ["In", 0.2969, 0.1523, 0.5202], ["O", 0.954, 0.2735, 0.1705], ["O", 0.8837, 0.7418, 0.2828], ["In", 0.4414, 0.3185, 0.7016], ["O", 0.3787, 0.5599, 0.491], ["O", 0.2292, 0.5366, 0.6772], ["O", 0.8248, 0.8764, 0.9018], ["Ti", 0.8793, 0.7315, 0.969], ["O", 0.4969, 0.7234, 0.3386], ["O", 0.6592, 0.8812, 0.4438], ["Ti", 0.3418, 0.7157, 0.2391], ["O", 0.4479, 0.3506, 0.092]]}, "structure_after_r2scan": {"lattice_angstrom": [[11.46, 0.003, -0.108], [0.003, 11.277, 0.24], [-0.108, 0.24, 11.024]], "sites_fractional": [["O", 0.1826, 0.0039, 0.1295], ["O", 0.0028, 0.2116, 0.4446], ["In", 0.9998, 0.2584, 0.8962], ["O", 0.8004, 0.8695, 0.6487], ["O", 0.6741, 0.5708, 0.2878], ["O", 0.9717, 0.6019, 0.0638], ["O", 0.8264, 0.2209, 0.8962], ["O", 0.1805, 0.2319, 0.2444], ["O", 0.6914, 0.1717, 0.1571], ["In", 0.4329, 0.9559, 0.6815], ["O", 0.1524, 0.227, 0.9938], ["Ti", 0.4809, 0.8734, 0.4211], ["O", 0.4962, 0.5031, 0.7248], ["Ti", 0.0174, 0.0363, 0.4126], ["O", 0.5928, 0.292, 0.6007], ["Ti", 0.943, 0.8297, 0.7181], ["O", 0.9908, 0.057, 0.2481], ["Ti", 0.1642, 0.3939, 0.7062], ["Ti", 0.9489, 0.881, 0.2231], ["O", 0.5469, 0.5389, 0.9729], ["O", 0.0372, 0.4307, 0.8113], ["O", 0.1598, 0.0325, 0.5037], ["Ti", 0.5194, 0.5708, 0.3898], ["In", 0.3658, 0.4733, 0.9497], ["Ti", 0.7937, 0.2913, 0.2006], ["In", 0.651, 0.8878, 0.8384], ["O", 0.292, 0.8205, 0.671], ["O", 0.0276, 0.9322, 0.8052], ["Ti", 0.2274, 0.5058, 0.4905], ["O", 0.8064, 0.9462, 0.1694], ["In", 0.5607, 0.1882, 0.0119], ["In", 0.2876, 0.1562, 0.8853], ["Ti", 0.1008, 0.1412, 0.1388], ["In", 0.3847, 0.6536, 0.6671], ["In", 0.6845, 0.7366, 0.5757], ["O", 0.6258, 0.5673, 0.5163], ["O", 0.4735, 0.8859, 0.85], ["O", 0.2879, 0.3314, 0.5794], ["O", 0.2376, 0.9768, 0.899], ["In", 0.7759, 0.4774, 0.4525], ["O", 0.0769, 0.4099, 0.5576], ["O", 0.9974, 0.069, 0.9983], ["Ti", 0.0956, 0.9329, 0.9547], ["In", 0.3267, 0.8021, 0.9078], ["O", 0.8302, 0.1495, 0.6385], ["O", 0.5069, 0.972, 0.2709], ["O", 0.214, 0.5053, 0.0425], ["In", 0.9838, 0.6866, 0.439], ["In", 0.5726, 0.4836, 0.1513], ["O", 0.6736, 0.1049, 0.4338], ["In", 0.3607, 0.9846, 0.1619], ["O", 0.373, 0.8098, 0.1005], ["O", 0.1598, 0.6507, 0.4619], ["In", 0.8176, 0.0473, 0.9953], ["O", 0.3592, 0.6365, 0.8545], ["O", 0.8798, 0.9951, 0.4649], ["O", 0.3988, 0.1158, 0.0337], ["O", 0.6455, 0.034, 0.9557], ["Ti", 0.1304, 0.6332, 0.0663], ["In", 0.3405, 0.3476, 0.2487], ["O", 0.4106, 0.5692, 0.2135], ["O", 0.0676, 0.2239, 0.7166], ["O", 0.6508, 0.7054, 0.7703], ["O", 0.3635, 0.1314, 0.7096], ["O", 0.8502, 0.6238, 0.5579], ["O", 0.3185, 0.8412, 0.3539], ["In", 0.1997, 0.8436, 0.5054], ["In", 0.7179, 0.279, 0.746], ["O", 0.2097, 0.4394, 0.3408], ["O", 0.298, 0.3431, 0.8268], ["O", 0.6236, 0.0028, 0.6769], ["O", 0.1529, 0.7643, 0.9572], ["O", 0.8503, 0.3771, 0.6113], ["In", 0.5723, 0.2537, 0.4213], ["O", 0.1871, 0.6834, 0.2087], ["In", 0.8312, 0.5852, 0.1901], ["In", 0.9, 0.5252, 0.7244], ["O", 0.0537, 0.8718, 0.3642], ["In", 0.0488, 0.3551, 0.3199], ["O", 0.9234, 0.6863, 0.8123], ["In", 0.6838, 0.9994, 0.2839], ["O", 0.5631, 0.2836, 0.85], ["O", 0.9326, 0.5033, 0.3422], ["O", 0.7478, 0.4224, 0.1172], ["O", 0.7553, 0.6804, 0.0337], ["Ti", 0.9594, 0.2541, 0.5953], ["O", 0.3994, 0.2092, 0.3697], ["O", 0.7511, 0.321, 0.3554], ["Ti", 0.7431, 0.0246, 0.5672], ["O", 0.9869, 0.8376, 0.0724], ["O", 0.4094, 0.9977, 0.4999], ["O", 0.7438, 0.4658, 0.8011], ["O", 0.0324, 0.7938, 0.5952], ["Ti", 0.6125, 0.5542, 0.8247], ["O", 0.5, 0.7819, 0.5759], ["O", 0.5129, 0.4109, 0.3349], ["In", 0.2965, 0.1533, 0.5163], ["O", 0.9519, 0.2812, 0.1719], ["O", 0.8853, 0.7409, 0.2853], ["In", 0.4426, 0.3201, 0.6995], ["O", 0.3804, 0.5611, 0.4875], ["O", 0.2292, 0.534, 0.6709], ["O", 0.8241, 0.8794, 0.8997], ["Ti", 0.8818, 0.7349, 0.9716], ["O", 0.4953, 0.7256, 0.3365], ["O", 0.6568, 0.8796, 0.4409], ["Ti", 0.3437, 0.716, 0.2353], ["O", 0.4458, 0.351, 0.0921]]}, "run_times": ["r²SCAN and HSE06 on the channel's crystal in our DFT code (4 atoms): 11 s on 16 vCPUs (Intel Xeon).", "melt, quench and vibrations of the glass with PET-MAD, 6 runs (108 atoms): 738 to 2,748 s each on 4 vCPUs (AMD EPYC, Intel Xeon).", "r²SCAN relaxation of the glass in our DFT code, 6 runs (108 atoms): 266 to 1,177 s each on 16 vCPUs (Intel Xeon).", "levels of the glass in our DFT code, once with HSE06 and twice with dielectric-dependent PBE0, 6 runs (108 atoms): 435 to 688 s each on 16 vCPUs (Intel Xeon).", "melt and quench of the insulator on the channel with PET-MAD, 10 runs (293 atoms): 1,231 to 5,311 s each on 16 vCPUs (AMD EPYC).", "r²SCAN relaxation of the stack in our DFT code, 10 runs (383 atoms): 418 to 805 s each on 16 vCPUs (Intel Xeon)."]}